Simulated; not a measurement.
{"material": "amorphous SiO₂/largely crystalline HfO₂ with an oxide layer of 75% Al and 25% Gd", "family": "dipole layers between amorphous silica and largely crystalline hafnia", "design": {"dopant": "Al", "codopant": "Gd", "share": 25}, "added_cations_1e14_per_cm2": {"Al": 5.44, "Gd": 1.81}, "method": "Learned potentials made this structure. NEP89 quenched the two films, and PET-MAD relaxed them, and then, with every mass set to 25 u, melted the middle of the stack at 5000 K, held it at 3200 K for 4.5 ps, cooled it to 1400 K in 9 ps and then to 100 K, and relaxed it. r²SCAN in VASP at 420 eV (PAW, Γ point, dipole correction) then relaxed it for up to 12 steps, towards 0.12 eV/Å. Atoms tagged 0 stayed where the potentials put them, and those tagged 2 moved as one body. A threshold shift is the vacuum step of a blank, which is the same stack with a layer of HfO₂, less this stack's. The learned potential is poor for open 4f shells, so it melted Y in place of Gd, and only the DFT relaxation tells the two apart. There Gd is trivalent, with its 4f electrons held in the core, so their levels are left out of the gap. Our DFT code has no PAW file of Eu, Gd or Yb with 4f in the core, so VASP calculated these cells. The undoped ones are our DFT code's.", "check_against_measurements": "This method missed its check: for six elements, differences between mean shifts were 0.32 V off, where 0.25 was allowed and predicting no change gives 0.44. That supports a large change's direction, and not its size. The other quantities are unchecked. Measured with Al alone, in other stacks: +40 mV for each 10¹⁴/cm² (Suarez-Segovia et al., IEEE Electron Device Letters), and +0.12 V for 0.56 nm of its oxide (Zheng et al., IEEE Transactions on Electron Devices, 2022). Measured with Gd alone, in other stacks: about −0.35 V from a cap of unknown dose, though +0.11 V without the gate's silicon overlayer (Caraveo-Frescas et al., Applied Physics Letters, 2012).", "limits": "There is no silicon channel, gate metal or fixed charge, and the layer was put at the interface by hand. The potentials have no explicit long-range electrostatics. PET-MAD's energies favour large dipoles more than r²SCAN's do, so it probably exaggerates differences between layers. The slab's free faces can set its gap. The melt's height is fixed by an assumed volume for each oxide, which the added thickness mostly repeats.", "note": "This is one small glass. Its step scatters from glass to glass by 0.6 to 1.2 V, depending on the layer, so only the mean of many is a prediction. A state's shares are of its weight inside VASP's PAW spheres, and another division would give other shares.", "zero_of_the_shifts": "The blank only adds HfO₂ to HfO₂, which should shift nothing, yet its vacuum step lies 0.26 ± 0.05 V from that of the stack with no layer, for an unknown cause. So the zero of these shifts is unsure by about that much, and those from the blank were mostly more negative than the measured ones. This layer's mean shift is negative from the blank and positive from the stack with no layer, so the calculation doesn't show which way it moves a threshold.", "threshold_shift_of_all_cells_V": {"mean": -0.094, "standard_error": 0.076, "cells": 127, "mean_from_the_stack_with_no_layer": 0.171}, "r2SCAN": {"vacuum_step_hafnia_less_silica_eV": -2.309, "slab_gap_eV": 3.671, "highest_filled_state_shares": {"Si": 0.01, "O": 0.99, "Hf": 0.0, "Al": 0.0, "Gd": 0.0}, "lowest_empty_state_shares": {"Si": 0.0, "O": 0.16, "Hf": 0.84, "Al": 0.0, "Gd": 0.0}, "threshold_shift_V": 0.89, "largest_force_left_eV_per_angstrom": 0.233, "dopants": {"Al": {"effective_coordination_number": 4.15, "oxygen_bond_angstrom": 1.791, "share_of_its_oxygens_on_Si": 0.41, "share_of_its_oxygens_on_Hf": 0.55}, "Gd": {"effective_coordination_number": 5.55, "oxygen_bond_angstrom": 2.349, "share_of_its_oxygens_on_Si": 0.5, "share_of_its_oxygens_on_Hf": 0.4}}, "Si_O_Si_bridges": 41, "oxygens_on_one_Si": 14, "O_O_bonds": 0}, "structure_from_the_learned_potentials": {"cell_angstrom": [10.5, 10.5, 29.0], "elements": "Si O O Si Si Si Si O O Si Si O Si O O O O O O Si O O Si O O O O Si O Si O Si O O O O O O Si O O O Si O Si O Si Si O Si O Si Si O O Si O O O O O O O Si O Si O O O O O O O O O Hf Hf Hf O O O Hf O Hf O Hf O Hf Hf Hf O O O Hf O O Hf Hf O O Hf Hf O O O Hf O O Hf O O Hf O O O O O Hf Hf O O Hf O O Hf O O Hf Hf O O O O O O O O O O O Hf O O O O O O O O O O Al O O Gd Al O O Gd Al Al Al Al O", "tags": "00011000001101010111011001100101111101110100111110001101111001001010101012121222221222212211211211212121112211121121212211221222211121121121112211111111111111111111", "positions_angstrom": [[0.76, 0.581, 6.109], [4.452, 4.374, 8.275], [8.65, 3.185, 6.998], [6.931, 2.793, 13.07], [9.976, 4.628, 10.755], [4.683, 7.5, 6.808], [5.706, 1.906, 6.201], [0.191, 9.733, 6.815], [2.17, 0.05, 5.456], [8.631, 1.666, 6.409], [6.227, 6.947, 10.741], [4.674, 6.777, 10.394], [9.533, 9.768, 7.958], [1.792, 0.054, 10.942], [4.379, 6.017, 6.195], [0.542, 2.326, 13.539], [1.183, 1.844, 7.034], [2.385, 10.014, 13.485], [8.848, 5.113, 11.822], [6.289, 0.285, 14.076], [5.341, 3.475, 5.937], [5.758, 10.188, 9.619], [9.98, 2.105, 12.354], [3.704, 10.429, 7.711], [3.813, 7.754, 8.164], [4.15, 9.75, 11.683], [0.526, 5.874, 10.92], [9.352, 4.511, 7.602], [2.787, 3.875, 6.298], [7.724, 5.499, 12.908], [4.206, 8.718, 5.818], [8.634, 2.834, 16.788], [10.223, 9.901, 9.41], [7.243, 8.059, 16.529], [4.886, 10.132, 14.599], [6.442, 0.152, 12.428], [7.197, 1.58, 5.658], [6.377, 8.412, 11.401], [3.206, 4.346, 9.344], [6.494, 5.984, 11.971], [8.646, 0.603, 7.651], [3.636, 4.11, 10.839], [1.56, 3.396, 7.245], [2.054, 3.38, 8.791], [3.342, 7.09, 9.548], [7.121, 4.262, 13.741], [1.135, 7.223, 11.553], [2.863, 0.284, 12.128], [2.381, 7.805, 10.646], [7.62, 7.162, 7.957], [9.89, 1.242, 5.416], [4.726, 0.668, 8.741], [5.732, 9.873, 11.211], [3.422, 1.72, 12.48], [8.622, 8.436, 7.954], [0.264, 10.005, 10.928], [7.188, 6.773, 9.468], [4.073, 1.548, 9.896], [5.983, 2.847, 11.791], [9.582, 4.357, 9.198], [0.354, 4.46, 6.966], [0.132, 8.5, 11.591], [4.675, 0.869, 5.481], [4.265, 4.461, 6.65], [7.6, 10.205, 14.836], [3.661, 10.243, 6.086], [2.52, 5.799, 9.124], [8.454, 5.859, 7.373], [10.472, 3.173, 11.218], [5.608, 1.663, 7.818], [6.291, 1.894, 14.283], [6.298, 7.531, 7.07], [10.017, 4.97, 19.928], [6.489, 1.531, 23.582], [4.786, 8.58, 19.905], [5.05, 1.53, 22.056], [5.884, 1.444, 18.342], [10.306, 5.025, 22.052], [6.163, 10.279, 21.769], [8.933, 5.024, 23.52], [3.637, 6.785, 21.577], [10.301, 1.529, 22.053], [9.945, 0.575, 11.789], [5.048, 8.531, 22.062], [3.635, 10.283, 21.574], [7.636, 10.278, 23.154], [8.895, 3.27, 21.569], [3.542, 6.841, 19.443], [7.639, 6.777, 23.155], [7.639, 3.274, 23.152], [2.823, 8.145, 15.311], [6.062, 5.564, 16.348], [3.677, 8.535, 23.534], [0.455, 5.179, 17.837], [1.641, 10.235, 17.765], [8.889, 6.78, 21.57], [3.261, 10.243, 19.417], [8.729, 10.39, 19.351], [1.237, 8.53, 23.581], [9.134, 4.188, 17.581], [2.386, 6.78, 23.159], [9.042, 3.131, 19.502], [6.172, 3.278, 21.761], [2.226, 5.365, 19.052], [10.134, 1.411, 19.996], [3.054, 3.441, 19.429], [0.922, 3.277, 21.761], [6.494, 5.026, 23.582], [0.54, 8.49, 18.157], [4.351, 7.243, 17.609], [5.373, 7.285, 14.64], [2.388, 3.277, 23.155], [8.423, 2.328, 12.681], [10.15, 8.848, 19.906], [0.915, 6.779, 21.768], [4.538, 10.319, 17.815], [0.913, 10.28, 21.768], [8.333, 6.556, 19.597], [2.384, 10.281, 23.158], [8.929, 8.529, 23.525], [7.488, 4.554, 19.559], [6.042, 8.539, 18.239], [3.679, 1.53, 23.53], [3.644, 3.276, 21.573], [6.044, 4.694, 18.176], [6.164, 6.78, 21.771], [1.242, 5.027, 23.581], [10.3, 8.53, 22.054], [5.055, 5.027, 22.058], [9.646, 6.825, 18.181], [2.244, 8.379, 19.415], [7.606, 8.632, 19.56], [8.885, 10.28, 21.567], [4.664, 5.034, 19.821], [4.8, 1.311, 19.973], [6.489, 8.529, 23.584], [3.32, 5.45, 15.35], [7.497, 1.601, 19.608], [1.236, 1.533, 23.583], [6.526, 6.615, 18.716], [1.702, 6.377, 15.069], [1.127, 3.308, 18.384], [3.682, 5.028, 23.526], [8.929, 1.524, 23.527], [9.438, 1.73, 17.757], [7.11, 10.372, 17.73], [9.51, 9.589, 17.383], [4.578, 3.158, 18.088], [2.341, 1.522, 19.308], [1.243, 6.93, 16.984], [0.722, 4.633, 15.754], [4.352, 2.605, 11.286], [1.768, 6.918, 13.054], [7.036, 2.87, 17.234], [3.878, 8.246, 13.382], [4.508, 6.523, 15.976], [8.134, 6.548, 14.079], [1.451, 1.75, 16.155], [2.864, 10.418, 15.608], [1.01, 1.545, 17.911], [8.055, 9.618, 16.367], [6.941, 6.809, 15.305], [0.47, 2.881, 15.158], [9.204, 2.728, 15.348]]}, "structure_after_r2SCAN": {"cell_angstrom": [10.5, 10.5, 29.0], "elements": "Si O O Si Si Si Si O O Si Si O Si O O O O O O Si O O Si O O O O Si O Si O Si O O O O O O Si O O O Si O Si O Si Si O Si O Si Si O O Si O O O O O O O Si O Si O O O O O O O O O Hf Hf Hf O O O Hf O Hf O Hf O Hf Hf Hf O O O Hf O O Hf Hf O O Hf Hf O O O Hf O O Hf O O Hf O O O O O Hf Hf O O Hf O O Hf O O Hf Hf O O O O O O O O O O O Hf O O O O O O O O O O Al O O Gd Al O O Gd Al Al Al Al O", "tags": "00011000001101010111011001100101111101110100111110001101111001001010101012121222221222212211211211212121112211121121212211221222211121121121112211111111111111111111", "positions_angstrom": [[0.76, 0.581, 6.109], [4.452, 4.374, 8.275], [8.65, 3.185, 6.998], [6.885, 2.655, 13.04], [10.004, 4.493, 10.736], [4.683, 7.5, 6.808], [5.706, 1.906, 6.201], [0.191, 9.733, 6.815], [2.17, 0.05, 5.456], [8.631, 1.666, 6.409], [6.241, 6.871, 10.726], [4.666, 6.726, 10.425], [9.533, 9.768, 7.958], [1.736, -0.062, 10.968], [4.379, 6.017, 6.195], [0.511, 2.119, 13.419], [1.183, 1.844, 7.034], [2.387, 9.738, 13.421], [8.941, 4.971, 11.87], [6.272, 0.119, 14.018], [5.341, 3.475, 5.937], [5.76, 10.152, 9.584], [9.914, 1.945, 12.259], [3.704, 10.429, 7.711], [3.813, 7.754, 8.164], [4.143, 9.668, 11.617], [0.562, 5.728, 10.857], [9.352, 4.511, 7.602], [2.787, 3.875, 6.298], [7.749, 5.347, 12.868], [4.206, 8.718, 5.818], [8.476, 2.473, 16.604], [10.239, 9.84, 9.391], [7.043, 7.744, 16.399], [4.88, 9.937, 14.525], [6.443, 0.075, 12.374], [7.197, 1.58, 5.658], [6.343, 8.328, 11.404], [3.212, 4.326, 9.349], [6.565, 5.848, 11.885], [8.646, 0.603, 7.651], [3.6, 4.063, 10.856], [1.56, 3.396, 7.245], [2.054, 3.38, 8.791], [3.353, 7.068, 9.542], [7.1, 4.129, 13.707], [1.094, 7.082, 11.518], [2.842, 0.134, 12.124], [2.406, 7.708, 10.721], [7.62, 7.162, 7.957], [9.89, 1.242, 5.416], [4.726, 0.668, 8.741], [5.725, 9.802, 11.164], [3.358, 1.58, 12.499], [8.622, 8.436, 7.954], [0.221, 9.873, 10.916], [7.183, 6.748, 9.45], [4.043, 1.503, 9.906], [5.883, 2.745, 11.815], [9.582, 4.357, 9.198], [0.354, 4.46, 6.966], [0.082, 8.347, 11.53], [4.675, 0.869, 5.481], [4.265, 4.461, 6.65], [7.567, 9.987, 14.761], [3.661, 10.243, 6.086], [2.534, 5.784, 9.11], [8.454, 5.859, 7.373], [10.441, 2.997, 11.124], [5.608, 1.663, 7.818], [6.306, 1.728, 14.266], [6.298, 7.531, 7.07], [9.803, 4.578, 19.767], [6.267, 1.126, 23.394], [4.592, 8.196, 19.748], [4.829, 1.125, 21.868], [5.716, 1.078, 18.195], [10.084, 4.62, 21.864], [5.941, 9.874, 21.581], [8.712, 4.619, 23.332], [3.415, 6.38, 21.389], [10.079, 1.124, 21.865], [9.833, 0.399, 11.758], [4.826, 8.126, 21.874], [3.413, 9.878, 21.386], [7.414, 9.873, 22.966], [8.673, 2.864, 21.381], [3.366, 6.464, 19.268], [7.417, 6.372, 22.966], [7.417, 2.869, 22.964], [2.91, 7.705, 15.21], [5.889, 5.268, 16.196], [3.456, 8.13, 23.346], [0.286, 4.816, 17.663], [1.45, 9.858, 17.68], [8.667, 6.374, 21.382], [3.073, 9.861, 19.245], [8.536, 9.984, 19.203], [1.015, 8.125, 23.393], [8.977, 3.825, 17.41], [2.164, 6.374, 22.971], [8.828, 2.744, 19.312], [5.95, 2.873, 21.573], [2.046, 5.006, 18.846], [9.94, 1.006, 19.812], [2.86, 3.078, 19.24], [0.7, 2.872, 21.573], [6.272, 4.62, 23.394], [0.364, 8.104, 18.027], [4.206, 6.905, 17.481], [5.29, 6.953, 14.423], [2.166, 2.872, 22.967], [8.366, 2.236, 12.567], [9.959, 8.44, 19.761], [0.693, 6.374, 21.58], [4.35, 9.96, 17.64], [0.691, 9.875, 21.58], [8.156, 6.141, 19.419], [2.162, 9.876, 22.97], [8.708, 8.124, 23.336], [7.291, 4.16, 19.34], [5.882, 8.148, 18.11], [3.457, 1.125, 23.342], [3.422, 2.871, 21.385], [5.846, 4.338, 17.955], [5.942, 6.375, 21.582], [1.02, 4.622, 23.393], [10.078, 8.125, 21.866], [4.833, 4.622, 21.869], [9.499, 6.439, 18.036], [2.066, 7.984, 19.246], [7.431, 8.225, 19.416], [8.663, 9.875, 21.379], [4.46, 4.654, 19.649], [4.627, 0.88, 19.805], [6.268, 8.124, 23.396], [3.203, 5.08, 15.307], [7.316, 1.217, 19.452], [1.015, 1.128, 23.395], [6.358, 6.23, 18.559], [1.614, 5.999, 14.948], [0.926, 2.942, 18.256], [3.461, 4.623, 23.338], [8.707, 1.119, 23.339], [9.255, 1.369, 17.59], [6.933, 9.995, 17.624], [9.337, 9.207, 17.284], [4.403, 2.77, 17.94], [2.188, 1.162, 19.15], [1.07, 6.608, 16.794], [0.608, 4.282, 15.646], [4.253, 2.526, 11.32], [1.679, 6.715, 13.012], [6.88, 2.504, 17.08], [3.83, 7.929, 13.111], [4.289, 6.36, 15.769], [8.117, 6.386, 14.057], [1.321, 1.382, 16.063], [2.853, 10.066, 15.554], [0.815, 1.168, 17.799], [7.902, 9.275, 16.26], [6.798, 6.472, 15.187], [0.387, 2.536, 15.066], [9.114, 2.385, 15.19]]}, "run_times": ["melt and quench of 2 cells with the learned potential PET-MAD, 64 runs (164 atoms): 2,095 to 5,584 s each on 4 vCPUs (AMD EPYC, Intel Xeon).", "r²SCAN relaxation in VASP, 128 runs (164 atoms): 663 to 18,390 s each on 16 vCPUs (AMD EPYC, Intel Xeon).", "HSE06 single point in VASP, 4 runs (164 atoms): 1,049 to 1,639 s each on 16 vCPUs (AMD EPYC, Intel Xeon)."]}